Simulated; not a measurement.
{"material": "amorphous La₄₃Al₂₃Hf₂₀Nb₁₄ oxide", "family": "amorphous high-κ oxides", "design": {"base": "La", "second": "Al", "second_percent": 23, "third": "Hf", "third_percent": 20, "fourth": "Nb", "fourth_percent": 14, "nitrogen": 0}, "nominal_atomic_percent": {"Al": 8.39, "Hf": 7.3, "La": 15.69, "Nb": 5.11, "O": 63.5}, "method": "One cell of this glass, which learned potentials quenched from the melt and DFT then relaxed. One cell's values scatter about the glass's. Springs kept the hot anions from pairing. So fast a quench leaves more disorder than a real glass has, and the composition may really crystallise or unmix. VASP then calculated the cells in r²SCAN+rVV10 at one k-point, without spin. A cell counts as relaxed if no force is over 0.15 eV/Å. A learned potential proposes how the ions follow a strain or a field, and directions in which it slides are pinned. That can leave one cell's modulus a fifth too high. The moduli are Voigt's averages, an upper bound. Neighbours are counted within 1.32 times the cation's usual distance to its three nearest anions, and their means are over the cations. The mean bond length averages each kind of bond's median. The formation energy is from the elements' crystals and molecules, whose runs had their own cutoff and k-meshes, with no correction. The electrons' responses are plain r²SCAN's. The spectrum is of independent electrons on a finer mesh, with the empty bands raised by HSE06's shift. Tauc's line is fitted where α is 30,000 to 200,000 per cm, and no gap is given where it ends well below the cells' lowest transitions. The index is at 633 nm, from ε∞ in a finite field, with that spectrum's dispersion.", "check_against_measurements": {"summary": "Against measurements on dense films and bulk glasses of oxides and oxynitrides, this method's mean error, and its root-mean-square error in a change, were: density 1% low and 5% (45 cases); Young's modulus 18% low and 21% (29 cases); index 1% high and 3% (34 cases); dielectric constant κ 3% low and 37% (76 cases); Tauc gap 13% low and 23% (31 cases, and 1 with no value). Over amorphous materials of all sorts, they were 1% high and 2% for 50 bond lengths, and 1% high and 13% for 53 coordination numbers. No formation energy or thermal conductivity was compared.", "properties": {"density": {"bar": "met", "least_change_taken_as_resolved": "12%"}, "Young's modulus": {"bar": "missed, with an error in a change of 21% (23% among films), against a bar of 11% and 64% for predicting no change", "least_change_taken_as_resolved": "26%"}, "refractive index": {"bar": "missed, with an error in a change of 4.1% among films, against a bar of 3.5% and 19% for predicting no change", "least_change_taken_as_resolved": "7%"}, "dielectric constant κ": {"bar": "missed, with an error in a change of 37% (45% among films), against a bar of 15% and 90% for predicting no change", "least_change_taken_as_resolved": "57%"}, "Tauc gap": {"bar": "missed, with an error in a change of 23%, against a bar of 9% and 39% for predicting no change", "least_change_taken_as_resolved": "26%"}, "mean bond length": {"bar": "missed, with an error in a change of 2.7% among films, against a bar of 2% and 22% for predicting no change", "least_change_taken_as_resolved": "4%"}, "mean coordination number": {"bar": "missed, with an error in a change of 13% (15% among films), against a bar of 10% and 69% for predicting no change", "least_change_taken_as_resolved": "17%"}}}, "known_limit": "In the comparison with measurements, five of nine films with much La or Zr had a calculated κ of 1.6 to 1.8 times the measured one, though two of LaLuO₃ had a third too little. So a rise in κ that comes from adding either may not be real.", "atoms_in_the_cell": {"Al": 9, "Hf": 7, "La": 16, "Nb": 5, "O": 64}, "density_g_per_cm3": 6.143, "youngs_modulus_gpa": 107.984, "mean_coordination": 6.189, "mean_bond_length_angstrom": 2.238, "formation_energy_ev_per_atom": -3.53, "static_dielectric_constant": 20.444, "refractive_index": 2.024, "tauc_gap_ev": 4.465, "bulk_modulus_gpa": 95.231, "shear_modulus_gpa": 41.183, "electronic_dielectric_constant": 3.97, "hse06_gap_between_levels_at_gamma_ev": 4.414, "failures": [], "structure_from_the_learned_potential": {"cubic_cell_side_angstrom": 11.26, "positions_angstrom": {"Al": [[8.705, 6.823, 1.344], [7.616, 5.386, 7.34], [7.004, 5.858, 10.333], [6.866, 0.459, 2.314], [4.277, 7.099, 3.2], [1.403, 5.009, 10.493], [9.496, 4.985, 3.681], [1.013, 10.442, 0.338], [11.032, 3.326, 1.631]], "Hf": [[6.067, 0.647, 10.043], [8.606, 1.689, 4.508], [1.072, 1.142, 4.08], [6.832, 2.391, 7.383], [7.266, 6.837, 3.976], [3.347, 10.524, 3.038], [8.779, 11.218, 8.093]], "La": [[9.76, 3.464, 9.606], [4.799, 2.825, 4.169], [3.75, 0.375, 7.517], [10.17, 8.108, 10.041], [2.779, 7.906, 9.372], [9.605, 9.723, 3.272], [9.474, 0.471, 0.202], [6.033, 8.798, 1.046], [7.107, 3.575, 1.26], [1.613, 5.086, 4.387], [4.061, 4.217, 8.623], [6.069, 8.602, 8.601], [1.253, 7.647, 1.76], [2.49, 1.81, 0.273], [1.845, 8.669, 5.542], [6.062, 10.1, 5.121]], "Nb": [[4.881, 5.816, 5.903], [9.228, 7.922, 6.221], [0.264, 5.898, 7.843], [0.767, 2.105, 7.134], [3.999, 5.21, 0.896]], "O": [[1.272, 6.21, 6.334], [5.565, 2.401, 8.89], [3.805, 10.111, 5.024], [1.368, 10.388, 3.784], [8.146, 4.6, 10.745], [7.063, 6.35, 8.702], [9.671, 10.332, 9.615], [7.703, 11.162, 3.982], [8.001, 8.643, 4.965], [10.555, 1.237, 7.924], [4.502, 3.615, 1.737], [1.561, 0.566, 6.258], [3.104, 1.306, 3.627], [8.286, 3.809, 7.824], [8.248, 5.466, 2.45], [10.285, 0.784, 4.023], [8.084, 10.628, 1.602], [6.644, 10.044, 10.407], [6.95, 2.101, 3.178], [10.862, 10.066, 1.333], [4.451, 6.472, 7.601], [1.173, 8.905, 10.763], [0.897, 2.163, 2.33], [0.987, 7.315, 3.933], [6.556, 11.176, 7.966], [2.336, 6.257, 0.154], [8.037, 8.014, 2.437], [8.886, 3.625, 4.529], [8.123, 1.408, 9.364], [0.544, 3.709, 0.085], [4.102, 0.477, 9.961], [10.336, 7.167, 0.957], [3.822, 9.382, 7.837], [9.49, 6.292, 7.342], [0.012, 3.927, 7.705], [9.289, 6.463, 4.642], [10.618, 8.92, 5.67], [0.818, 2.823, 5.317], [3.046, 5.773, 2.614], [9.445, 2.702, 1.136], [3.051, 4.011, 10.738], [3.69, 4.334, 5.761], [6.058, 4.284, 6.87], [8.507, 9.103, 7.57], [5.722, 8.108, 3.762], [2.497, 10.846, 1.204], [6.574, 1.321, 0.645], [0.417, 7.799, 8.228], [5.477, 1.589, 6.003], [10.981, 4.652, 2.83], [7.71, 7.225, 11.198], [6.938, 6.572, 6.093], [5.363, 10.848, 2.681], [2.018, 5.517, 8.836], [5.205, 6.553, 1.657], [3.669, 6.964, 4.945], [0.628, 0.71, 10.844], [3.433, 8.543, 2.514], [8.312, 1.228, 6.415], [4.836, 7.984, 10.361], [2.315, 2.324, 8.181], [5.47, 5.076, 10.788], [5.741, 5.388, 4.102], [11.004, 5.675, 9.809]]}}, "structure_relaxed_by_dft": {"cubic_cell_side_angstrom": 11.204, "positions_angstrom": {"Al": [[8.677, 6.778, 1.346], [7.61, 5.345, 7.289], [6.971, 5.838, 10.278], [6.83, 0.472, 2.31], [4.291, 7.048, 3.193], [1.392, 4.998, 10.445], [9.45, 4.964, 3.696], [0.976, 10.413, 0.29], [10.975, 3.313, 1.637]], "Hf": [[6.034, 0.622, 9.991], [8.571, 1.693, 4.482], [1.077, 1.125, 4.069], [6.819, 2.362, 7.341], [7.227, 6.81, 3.963], [3.34, 10.457, 3.02], [8.757, 11.136, 8.047]], "La": [[9.721, 3.418, 9.589], [4.77, 2.827, 4.136], [3.741, 0.387, 7.483], [10.084, 8.073, 9.986], [2.749, 7.868, 9.312], [9.578, 9.674, 3.272], [9.378, 0.46, 0.22], [6.013, 8.769, 1.06], [7.048, 3.573, 1.253], [1.617, 5.079, 4.353], [4.05, 4.189, 8.573], [6.033, 8.541, 8.542], [1.254, 7.683, 1.751], [2.486, 1.808, 0.322], [1.831, 8.653, 5.557], [6.049, 10.106, 5.163]], "Nb": [[4.859, 5.794, 5.887], [9.216, 7.891, 6.201], [0.249, 5.855, 7.803], [0.759, 2.091, 7.099], [3.978, 5.195, 0.886]], "O": [[1.258, 6.16, 6.294], [5.497, 2.334, 8.803], [3.795, 10.074, 5.005], [1.355, 10.311, 3.759], [8.114, 4.586, 10.698], [7.044, 6.311, 8.646], [9.657, 10.298, 9.582], [7.66, 11.122, 3.958], [7.967, 8.611, 4.976], [10.501, 1.19, 7.879], [4.471, 3.573, 1.712], [1.544, 0.537, 6.213], [3.093, 1.301, 3.578], [8.257, 3.769, 7.801], [8.21, 5.43, 2.455], [10.239, 0.803, 3.959], [8.018, 10.552, 1.604], [6.654, 9.98, 10.339], [6.923, 2.114, 3.16], [10.795, 9.994, 1.304], [4.425, 6.455, 7.586], [1.137, 8.881, 10.651], [0.917, 2.172, 2.326], [0.966, 7.308, 3.909], [6.48, 11.07, 7.893], [2.33, 6.249, 0.151], [8.009, 7.974, 2.435], [8.815, 3.635, 4.579], [8.049, 1.386, 9.287], [0.53, 3.704, 0.088], [4.068, 0.455, 9.947], [10.306, 7.117, 0.956], [3.777, 9.321, 7.775], [9.424, 6.219, 7.292], [11.198, 3.88, 7.67], [9.262, 6.458, 4.632], [10.569, 8.943, 5.629], [0.82, 2.812, 5.287], [3.06, 5.736, 2.596], [9.388, 2.684, 1.157], [3.019, 3.996, 10.688], [3.669, 4.3, 5.76], [6.049, 4.245, 6.814], [8.483, 9.037, 7.579], [5.699, 8.084, 3.783], [2.447, 10.762, 1.196], [6.564, 1.313, 0.631], [0.357, 7.775, 8.121], [5.467, 1.557, 5.935], [10.927, 4.623, 2.844], [7.686, 7.198, 11.142], [6.89, 6.533, 6.066], [5.32, 10.822, 2.632], [2.0, 5.491, 8.783], [5.235, 6.496, 1.654], [3.636, 6.925, 4.92], [0.592, 0.761, 10.796], [3.471, 8.488, 2.465], [8.282, 1.186, 6.376], [4.801, 7.945, 10.313], [2.316, 2.325, 8.135], [5.441, 5.044, 10.716], [5.681, 5.374, 4.061], [10.95, 5.656, 9.758]]}}, "run_times": ["melt and quench on the learned potential PET-MAD-S 1.6 (with VASP's single points, to correct its pressure), 6 runs (96 to 102 atoms): 5,135 to 5,630 s each on 4 vCPUs (AMD EPYC, Intel Xeon).", "r²SCAN+rVV10 relaxation in VASP, 6 runs (96 to 102 atoms): 854 to 2,909 s each on 16 vCPUs (AMD EPYC).", "r²SCAN response to a field in VASP, 4 runs (96 to 101 atoms): 1,634 to 3,398 s each on 16 vCPUs (AMD EPYC, Intel Xeon).", "r²SCAN+rVV10 force constants in VASP, 4 runs (96 to 101 atoms): 592 to 1,307 s each on 16 vCPUs (AMD EPYC).", "r²SCAN+rVV10 elastic constants in VASP, 6 runs (96 to 102 atoms): 1,506 to 3,143 s each on 16 vCPUs (AMD EPYC, Intel Xeon).", "HSE06 levels in VASP, 4 runs (96 to 101 atoms): 331 to 620 s each on 16 vCPUs (AMD EPYC).", "r²SCAN optical spectrum in VASP, 4 runs (96 to 101 atoms): 1,003 to 1,215 s each on 16 vCPUs (AMD EPYC)."]}